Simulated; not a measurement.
{"formula": "Mg3Ni2Ga9", "space_group": "Immm", "property": "plasma frequency and Fermi velocity", "method": {"name": "r²SCAN", "program": "The DFT code and BoltzTraP2 26.3.1", "known_error": "In our tests on 28 metals, its plasma frequencies missed the measured ones by 13% in the median and were mostly too high, most of all in the magnets Fe and FeSn, at 1.7 and 2.6 times the measured."}, "notes": ["BoltzTraP2 interpolated the bands from 1151 irreducible k-points. The sums over the Fermi surface are at 300 K, without spin–orbit coupling. The plasma frequency is Drude's, unscreened. All electrons are taken to have one mean free path λ, which isn't calculated. Correlations that make electrons heavier are left out."], "structure": {"cell": {"a": 4.011, "b": 9.683, "c": 11.597}, "sites": [["Mg", "2a", 0, 0, 0], ["Mg", "4i", 0, 0, 0.305], ["Ni", "4h", 0, 0.1696, 0.5], ["Ga", "2d", 0.5, 0, 0.5], ["Ga", "8l", 0, 0.2894, 0.1347], ["Ga", "8l", 0, 0.3685, 0.3541]], "relaxed_in": "r²SCAN", "starting_structure": "a calculated one from the Alexandria database"}, "values": {"plasma_frequency_eV": 5.02, "rms_fermi_velocity_1e5_m_per_s": 8.26, "resistivity_times_mean_free_path_1e-16_ohm_m2": 16.5, "lowest_plasma_frequency_eV": 4.47, "highest_plasma_frequency_eV": 5.63, "resistivity_times_mean_free_path_along_best_axis_1e-16_ohm_m2": 13.7, "resistivity_times_mean_free_path_along_worst_axis_1e-16_ohm_m2": 20.5}, "ground_state": {"method": "r²SCAN", "program": "dft", "energy_above_hull_meV_per_atom": 54, "magnetic_order": "none"}, "notes_on_the_results": {"notes": ["The plasma frequency is 5.63 eV along a, 4.91 along c and 4.47 along b, with a root mean square of 5.02. On their own k-mesh, these sums have 0.23 states per eV and atom at the Fermi level.", "The resistivity times λ is 13.7 × 10⁻¹⁶ Ω m² along a, 16.8 along c and 20.5 along b, with a harmonic mean of 16.5."]}, "run_times": {"this_property": ["r²SCAN single point with band energies, 7 runs (14 atoms, 192 k-points): from 6 s (bands at 64 k-points) to 28 s (bands at 1,151 k-points) on 16 vCPUs, summing to 2.3 min.", "BoltzTraP2, band interpolation and Boltzmann transport, 4 runs (14 atoms, 9 bands): from 6 s (64 irreducible k-points) to 21 s (1,151 irreducible k-points) on 4 vCPUs (AMD EPYC), summing to 55 s.", "Together these used 40 vCPU-minutes."]}}